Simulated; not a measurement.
{"formula": "MgHg3S4", "space_group": "P-43m", "property": "shifts of the vibrations at Γ with pressure", "method": {"name": "harmonic modes at Γ, from force constants by displacements in r²SCAN+rVV10, in cells with 2% less and more volume, with the shape and atoms relaxed", "program": "The DFT code, with our own scripts for the modes and their slopes", "known_error": "In our tests on 14 insulators without moments, half of 62 measured slopes, all under 10 cm⁻¹ per GPa, were met within 0.4, and nine in ten within 1.1."}, "notes": ["A Grüneisen parameter is −d ln ν/d ln V, and a slope is that times the frequency over the bulk modulus, both at zero pressure and 0 K.", "Under 50 cm⁻¹ neither a Grüneisen parameter nor a slope counts as a value, since a small error in the forces can change them much.", "In our tests, two codes' Grüneisen parameters differed by up to 0.15 for lines above 170 cm⁻¹, and mostly by up to 0.4 for those from 90 to 150, and none under 90 was compared. For a line near 90 cm⁻¹ that pressure softens fast, they were −5.9 and −4.4.", "Polar modes are taken at their transverse frequencies.", "The values leave out spin–orbit coupling.", "The remaining notes are on the crystal's structure and ground state.", "Without spin–orbit coupling, a narrow gap in r²SCAN+rVV10 of a compound of Sb, Te, Hg or Tl can be too wide as well as too narrow."], "caution": "Some of these results are doubtful; see the notes after them.", "structure": {"cell": {"a": 5.83}, "sites": [["Mg", "1a", 0, 0, 0], ["Hg", "3c", 0, 0.5, 0.5], ["S", "4e", 0.2422, 0.2422, 0.2422]], "relaxed_in": "r²SCAN+rVV10", "starting_structure": "a calculated one from the Alexandria database"}, "values": {"highest_mode_slope_cm-1_per_GPa": 10.8, "highest_mode_gruneisen_parameter": 1.96, "least_gruneisen_parameter_of_modes_from_50_cm-1": 1.37, "modes": [{"frequency_cm-1": 15, "symmetry": "T1", "allowed_in": "neither Raman nor infrared", "gruneisen_parameter": null, "slope_cm-1_per_GPa": null, "kinetic_energy_and_motion": "Hg 94%"}, {"frequency_cm-1": 40, "symmetry": "T2", "allowed_in": "Raman and infrared", "gruneisen_parameter": null, "slope_cm-1_per_GPa": null, "kinetic_energy_and_motion": "Hg 75%"}, {"frequency_cm-1": 143, "symmetry": "T2", "allowed_in": "Raman and infrared", "gruneisen_parameter": 1.5, "slope_cm-1_per_GPa": 3.6, "kinetic_energy_and_motion": "S 44%, Hg 38%, Mg 17%"}, {"frequency_cm-1": 218, "symmetry": "T2", "allowed_in": "Raman and infrared", "gruneisen_parameter": 1.37, "slope_cm-1_per_GPa": 4.8, "kinetic_energy_and_motion": "S 81%; stretches Hg–S"}, {"frequency_cm-1": 259, "symmetry": "T1", "allowed_in": "neither Raman nor infrared", "gruneisen_parameter": 1.63, "slope_cm-1_per_GPa": 6.9, "kinetic_energy_and_motion": "S 94%; stretches Hg–S"}, {"frequency_cm-1": 281, "symmetry": "E", "allowed_in": "Raman", "gruneisen_parameter": 1.41, "slope_cm-1_per_GPa": 6.4, "kinetic_energy_and_motion": "S 100%; stretches Hg–S"}, {"frequency_cm-1": 285, "symmetry": "A1", "allowed_in": "Raman", "gruneisen_parameter": 1.38, "slope_cm-1_per_GPa": 6.4, "kinetic_energy_and_motion": "S 100%"}, {"frequency_cm-1": 338, "symmetry": "T2", "allowed_in": "Raman and infrared", "gruneisen_parameter": 1.96, "slope_cm-1_per_GPa": 10.8, "kinetic_energy_and_motion": "Mg 57%, S 43%; stretches Mg–S"}], "bulk_modulus_GPa": 62}, "ground_state": {"method": "r²SCAN+rVV10", "program": "dft", "energy_above_hull_meV_per_atom": 54, "magnetic_order": "none"}, "notes_on_the_results": {"notes": ["The lowest frequency is too near zero to tell whether the crystal would distort, since for such a vibration a real one under 20 cm⁻¹ can't be told from an imaginary one.", "A separate calculation of its harmonic spectrum, by frozen waves, found no imaginary mode at its own wavevectors."]}, "run_times": {"this_property": ["r²SCAN+rVV10 relaxation in a fixed cell, 3 runs (8 atoms, 256 k-points): from 9 s (1 step) to 13 s (2 steps) on 4 vCPUs (AMD EPYC), summing to 34 s.", "r²SCAN+rVV10 finite-difference Γ-point phonons with their ground state (8 atoms, 256 k-points): 28 s on 16 vCPUs (AMD EPYC).", "r²SCAN+rVV10 finite-difference Γ-point phonons with their ground state, 3 runs (8 atoms, 686 k-points): 61 to 77 s each on 16 vCPUs (AMD EPYC), summing to 3.3 min.", "Together these used 63 vCPU-minutes."]}}